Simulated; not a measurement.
{"molecule": "SiMe3(OMe)", "what": "The cross section and rate for the ionisation of methoxytrimethylsilane by electrons, with its polarisability, in the gas", "formula": "C4H12OSi", "ligands": {"Me": "methyl", "OMe": "methoxo"}, "about": "Each species is calculated as one molecule in vacuum, in its lowest form found. Molecules are chosen to fill series, and some have never been made.", "series": ["The ions of MMe3(OMe), in the gas", "The ions of Si(OMe)X3, in the gas", "The ions of SiMe3X, in the gas", "The ions of SiMeₙ(OMe), in the gas", "The ions of SiMe₄₋ₙ(OMe)ₙ, in the gas"], "method": {"structure": "The lowest form found of the neutral, a singlet, from starts that the learned potential OrbMol-v2 proposed. It was relaxed in ωB97X-D3(BJ), in PySCF.", "cross_section": "The binary-encounter-Bethe (BEB) model of Kim and Rudd (Phys. Rev. A 50, 3954), a formula with no fitted constant, on the binding and kinetic energies of Hartree–Fock orbitals from PySCF 2.15.1. Those are in def2-TZVP. The level with the largest share (93%) of the orbital that ωB97X-D3(BJ)'s ion lacks is moved to ωB97M-V's vertical ionisation energy, as is any that lies above that, and the others keep Hartree–Fock's energies, which are often too deep. The rates depend strongly on those levels, so they're rougher than the peak. It's the total over all the ions that a collision gives, but leaves out excitation followed by autoionisation. Orbitals of like energies are listed together. Atoms beyond Ne have that basis uncontracted, and SBKJC core potentials, after Huo and Kim (Chem. Phys. Lett. 319, 576). Ionisation from those cores is left out.", "on_G₀W₀'s_levels": "The same sum, on ωB97X-D3(BJ)'s orbitals in that basis, with their binding energies from PySCF's G₀W₀ (density-fitted, by analytic continuation), and with no level moved. Each estimates a band of the photoelectron spectrum, without spin–orbit coupling, though beyond about 20 eV a real band often breaks up into satellites. Levels that DFT puts deeper than 40 eV only keep DFT's energies, and are marked so. A level's make-up is Löwdin's, in the free atoms' orbitals.", "dipole_and_polarisability": "ωB97M-V without its VV10 term, in PySCF, with all electrons in x2c-TZVPPall and diffuse functions. The polarisability is the electronic part alone, from the dipole in small static fields."}, "checks_against_measurements": ["On 13 measured peak cross sections of main-group molecules (etchants, CO2 and halides of Si, Ga, Ge and Sn), BEB on Hartree–Fock's levels is off by a mean of 1.54 Å² (20.6%), and it misses the limits that were set beforehand (20% in values, 50% in their differences, and 85% of those with the right sign). Its mean signed error is -9.8%, and its largest is 3.71 Å². Its differences between related molecules are 38% off, and 10 of the 11 that are clearly not zero have the right sign. On those 13, BEB on G₀W₀'s levels is off by 22.7%, and misses the limits too. On 7 more (alcohols, oxides of nitrogen and C2H2), which are too few to judge, the two are off by 12.5% and 20.6%, or 16.1% and 19.5% with a rough value for SiMe4.", "The rates, and the cross sections away from the peak, aren't checked.", "On 240 measured photoelectron bands up to 20 eV, of 50 small closed-shell molecules with no metal (matched in order), G₀W₀ is off by a mean of 0.24 eV (1.6%) and at most 1.0 eV, which passes the limit of 3% that was set beforehand. On 58 measured first bands of closed shells, many with heavy atoms, G₀W₀ is off by a mean of 0.15 eV (1.3%) and at most 0.5 eV, which passes the limit of 3% that was set beforehand. Radicals' aren't checked.", "On 16 measured polarisabilities (of hydrides, halides, three metallocenes and OsO4), ωB97M-V is off by a mean of 0.31 Å³ (3.6%), which passes the limit of 6% that was set beforehand, as do its trends. It had no case like this one, so this counts as unchecked."], "vertical_ionisation_energy_eV": {"ωB97M-V": 9.8, "PBE0-D3(BJ)": 9.49, "r²SCAN-D4": 9.27, "B2GP-PLYP-D3(BJ)": 9.97, "CCSD(T)": 10.02}, "Hartree–Fock_orbitals_[binding_eV,kinetic_eV,electrons]": [[11.2, 39.9, 2, "moved to the ionisation energy"], [11.5, 33.8, 2], [12.7, 42.0, 4], [14.4, 27.1, 6], [14.7, 27.9, 2], [15.2, 24.5, 4], [15.9, 25.5, 2], [16.8, 36.0, 4], [18.6, 38.0, 2], [24.9, 37.0, 4], [25.0, 33.0, 2], [26.2, 29.3, 2], [36.4, 68.5, 2], [305.2, 435.9, 8], [558.8, 794.4, 2]], "BEB_cross_section_Å²": {"10 eV": 0.0229, "12 eV": 0.312, "15 eV": 1.34, "20 eV": 4.86, "30 eV": 10.2, "50 eV": 14.8, "70 eV": 15.8, "100 eV": 15.5, "200 eV": 12.3, "500 eV": 7.25, "1000 eV": 4.39}, "its_peak": {"eV": 76, "Å²": 15.9}, "BEB_rate_coefficient_for_Maxwellian_electrons_m³_per_s": {"kT = 2 eV": {"value": 2.3e-16, "with_the_methods'_highest_and_lowest_ionisation_energies": [2.2e-16, 2.8e-16]}, "kT = 3 eV": {"value": 2.2e-15, "with_the_methods'_highest_and_lowest_ionisation_energies": [2.2e-15, 2.5e-15]}, "kT = 5 eV": {"value": 1.7e-14, "with_the_methods'_highest_and_lowest_ionisation_energies": [1.7e-14, 1.8e-14]}, "kT = 10 eV": {"value": 9.9e-14, "with_the_methods'_highest_and_lowest_ionisation_energies": [9.8e-14, 1e-13]}}, "on_G₀W₀'s_levels": {"G₀W₀_levels_[binding_eV,kinetic_eV,electrons,make-up]": [[10.2, 48.2, 2, "47% O 2p, 35% C 2p"], [10.7, 40.8, 2, "50% C 2p, 26% O 2p"], [11.6, 35.8, 2, "45% C 2p, 22% O 2p"], [11.7, 41.3, 2, "36% C 2p, 35% O 2p"], [13.7, 27.1, 4, "58% C 2p, 38% H 1s"], [13.8, 29.5, 4, "56% C 2p, 32% H 1s"], [14.4, 25.0, 4, "59% C 2p, 34% H 1s"], [14.9, 26.4, 2, "55% C 2p, 20% H 1s"], [15.5, 33.2, 4, "47% C 2p, 25% O 2p"], [17.1, 37.4, 2, "35% O 2p, 34% C 2p"], [22.1, 40.6, 2, "43% C 2s, 35% H 1s"], [22.2, 34.8, 4, "50% C 2s, 36% H 1s"], [23.1, 29.6, 2, "48% C 2s, 31% H 1s"], [30.9, 68.4, 2, "64% O 2s"], [279.3, 435.5, 8, "99% C 1s", "DFT's"], [522.4, 793.8, 2, "100% O 1s", "DFT's"]], "BEB_cross_section_Å²": {"12 eV": 0.356, "15 eV": 1.84, "20 eV": 5.92, "30 eV": 11.8, "50 eV": 16.6, "70 eV": 17.6, "100 eV": 17.1, "200 eV": 13.5, "500 eV": 7.87, "1000 eV": 4.76}, "its_peak": {"eV": 74, "Å²": 17.6}, "BEB_rate_coefficient_for_Maxwellian_electrons_m³_per_s": {"kT = 2 eV": 2.8e-16, "kT = 3 eV": 2.7e-15, "kT = 5 eV": 2e-14, "kT = 10 eV": 1.2e-13}, "agreement": "Its first level, at 10.20 eV, is 4% above ωB97M-V's vertical ionisation energy. Its peak is 11% above that on Hartree–Fock's levels, and its rate at kT = 3 eV is 23% above theirs."}, "in_ωB97M-V": {"dipole_moment_D": 1.03, "mean_polarisability_Å³": 11.9}, "atoms_in_ωB97X-D3(BJ)_Å": "Si 0.000 0.000 0.000; C 1.611 0.027 -0.951; H 2.402 -0.514 -0.408; H 1.952 1.065 -1.101; H 1.505 -0.432 -1.947; C 0.206 0.771 1.681; H 0.968 0.234 2.267; H -0.740 0.740 2.245; H 0.518 1.824 1.596; C -1.313 0.892 -0.990; H -2.284 0.871 -0.471; H -1.449 0.441 -1.987; H -1.032 1.947 -1.141; C -0.723 -2.481 -0.757; O -0.467 -1.566 0.285; H -1.548 -2.139 -1.409; H -1.013 -3.447 -0.316; H 0.170 -2.645 -1.388", "run_times": ["ωB97X-D3(BJ) relaxations of a neutral species, with its vibrations, and its single points in four functionals and with spin–orbit coupling, and its ions at that structure, its Hartree–Fock orbitals and its dipole in small fields, in PySCF (18 atoms): 420 s on 8 vCPUs (AMD EPYC).", "ωB97X-D3(BJ) single points of a neutral and its cation, with the neutral's Hartree–Fock orbitals and G0W0 levels, in PySCF (18 atoms): 108 s on 4 vCPUs (Intel Xeon)."]}